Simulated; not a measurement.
{"material": "amorphous Er₀.₆Nb₀.₄O₁.₉ on GaN", "family": "amorphous insulators on GaN and silicon carbide", "design": {"channel": "GaN", "host": "Er", "guest": "Nb", "share": 0.4, "nitrogen": 0}, "what": "one periodic stack of amorphous Er₀.₆Nb₀.₄O₁.₉ and GaN(0001), with two interfaces", "formula": "Er22Ga120Nb14H18N120O77", "method": "Quenched from the melt with the learned potential PET-MAD, and partly relaxed in r²SCAN (our DFT code) with the channel's inner planes held. The barriers use this stack's line-up, HSE06 edges for the channel, and dielectric-dependent PBE0 edges for the vibrating glass. The channel is two mirrored halves, whose backs are capped with hydrogen and face each other across a gap.", "check_against_measurements": {"summary": "Barriers for holes were compared with 18 photoemission values from three groups, mostly of simple oxides on GaN. A change of insulator within one group's values was 0.63 eV off, against 1.03 eV for predicting no change, but among the metal oxides alone it was hardly better than predicting no change. Barriers for electrons failed the same check (1.6 eV off, no better than no change), and oxynitrides, the interface's own dipole and the other properties are unchecked.", "properties": {"barrier for holes": {"bar": "missed, with an error in a change of 0.63 eV, where 0.5 was allowed and predicting no change gives 1.03", "least_change_taken_as_resolved": "0.65 eV"}}, "failed": {"barrier for electrons": "an error in a change of 1.63 eV, against a bar of 0.50 and 1.60 for predicting no change"}}, "known_limit": "Against 12 measured cases on GaN and SiC, ten of this method's conduction edges were within about 0.8 eV, as often high as low. MgO's was about 3 eV too low, and that of an oxide of Al and Ti 1.5 eV too high. So a change in the barrier for electrons between insulators was no better than predicting none. Where our DFT code holds a lanthanide's 4f shell in the core, it uses pslibrary's PAW files with an added f projector. That projector was set by agreement with VASP, so a repeat in VASP isn't wholly independent.", "caveats": ["The learned potential treated Er as Y. DFT has Er with its 4f shell in the core, so the edges leave out any 4f levels.", "By our own rule, a cell is partly crystallised if its cations' strongest Bragg peak is over half a perfect crystal's. Glassy ones have 0.15 to 0.4 of it, and some lie between.", "The hybrid's gaps of these glasses can miss those of real films by about 2 eV either way. Silica's is 9.9 eV against a measured 8.9 (Afanas'ev and Stesmans, 2000), and MgO's barriers on GaN are 2.3 eV for holes and 0.1 for electrons, against a measured 1.2 and 2.8 (Supardan and colleagues, 2019)."], "quench_ps": 13.8, "partly_crystallised": false, "strongest_bragg_peak_of_the_cations": 0.272, "barriers_ev": {"electrons": 1.239, "holes": 0.977}, "r2scan_gap_at_one_k_point_ev": 2.369, "largest_force_left_ev_angstrom": 0.108, "structure_from_learned_potential": {"lattice_angstrom": [[9.567, 5.524, 0.0], [-9.567, 5.524, 0.0], [0.0, 0.0, 45.745]], "sites_fractional": [["Ga", 0.0041, 0.5011, 0.6143], ["Ga", 0.1679, 0.8367, 0.6127], ["Ga", 0.0008, 0.0085, 0.6133], ["Ga", 0.1713, 0.3352, 0.6112], ["Ga", 0.3382, 0.6686, 0.611], ["Ga", 0.3374, 0.166, 0.6155], ["Ga", 0.502, 0.5015, 0.6171], ["Ga", 0.6698, 0.8381, 0.6134], ["Ga", 0.5028, 0.005, 0.6121], ["Ga", 0.6703, 0.3385, 0.6152], ["Ga", 0.8354, 0.6716, 0.6156], ["Ga", 0.8343, 0.1715, 0.6102], ["N", 0.1684, 0.668, 0.5997], ["N", 0.3337, 0.0012, 0.5987], ["N", 0.1717, 0.1686, 0.5994], ["N", 0.34, 0.503, 0.5989], ["N", 0.5034, 0.8366, 0.5991], ["N", 0.5028, 0.337, 0.6009], ["N", 0.6676, 0.6681, 0.6011], ["N", 0.8334, 0.0029, 0.5982], ["N", 0.6676, 0.1731, 0.5986], ["N", 0.8392, 0.5059, 0.6011], ["N", 0.0, 0.8375, 0.6002], ["N", 0.0044, 0.3377, 0.5988], ["Ga", 0.1664, 0.6667, 0.5566], ["Ga", 0.3332, 0.0007, 0.5565], ["Ga", 0.1678, 0.1663, 0.5568], ["Ga", 0.3354, 0.5004, 0.5564], ["Ga", 0.501, 0.8342, 0.5564], ["Ga", 0.5002, 0.334, 0.5579], ["Ga", 0.6663, 0.666, 0.5577], ["Ga", 0.8333, 0.9997, 0.5561], ["Ga", 0.6662, 0.168, 0.5563], ["Ga", 0.8339, 0.5007, 0.5575], ["Ga", 0.9994, 0.8335, 0.5571], ["Ga", 0.0009, 0.3345, 0.5561], ["N", 0.0, 0.5, 0.5426], ["N", 0.1667, 0.8333, 0.5426], ["N", 0.0, 0.0, 0.5426], ["N", 0.1667, 0.3333, 0.5426], ["N", 0.3333, 0.6667, 0.5426], ["N", 0.3333, 0.1667, 0.5426], ["N", 0.5, 0.5, 0.5426], ["N", 0.6667, 0.8333, 0.5426], ["N", 0.5, 0.0, 0.5426], ["N", 0.6667, 0.3333, 0.5426], ["N", 0.8333, 0.6667, 0.5426], ["N", 0.8333, 0.1667, 0.5426], ["Ga", 0.0, 0.5, 0.4998], ["Ga", 0.1667, 0.8333, 0.4998], ["Ga", 0.0, 0.0, 0.4998], ["Ga", 0.1667, 0.3333, 0.4998], ["Ga", 0.3333, 0.6667, 0.4998], ["Ga", 0.3333, 0.1667, 0.4998], ["Ga", 0.5, 0.5, 0.4998], ["Ga", 0.6667, 0.8333, 0.4998], ["Ga", 0.5, 0.0, 0.4998], ["Ga", 0.6667, 0.3333, 0.4998], ["Ga", 0.8333, 0.6667, 0.4998], ["Ga", 0.8333, 0.1667, 0.4998], ["N", 0.1667, 0.6667, 0.4858], ["N", 0.3333, 1.0, 0.4858], ["N", 0.1667, 0.1667, 0.4858], ["N", 0.3333, 0.5, 0.4858], ["N", 0.5, 0.8333, 0.4858], ["N", 0.5, 0.3333, 0.4858], ["N", 0.6667, 0.6667, 0.4858], ["N", 0.8333, 1.0, 0.4858], ["N", 0.6667, 0.1667, 0.4858], ["N", 0.8333, 0.5, 0.4858], ["N", 0.0, 0.8333, 0.4858], ["N", 1.0, 0.3333, 0.4858], ["Ga", 0.1667, 0.6667, 0.443], ["Ga", 0.3333, 1.0, 0.443], ["Ga", 0.1667, 0.1667, 0.443], ["Ga", 0.3333, 0.5, 0.443], ["Ga", 0.5, 0.8333, 0.443], ["Ga", 0.5, 0.3333, 0.443], ["Ga", 0.6667, 0.6667, 0.443], ["Ga", 0.8333, 1.0, 0.443], ["Ga", 0.6667, 0.1667, 0.443], ["Ga", 0.8333, 0.5, 0.443], ["Ga", 0.0, 0.8333, 0.443], ["Ga", 1.0, 0.3333, 0.443], ["N", 0.0, 0.5, 0.429], ["N", 0.1667, 0.8333, 0.429], ["N", 0.0, 0.0, 0.429], ["N", 0.1667, 0.3333, 0.429], ["N", 0.3333, 0.6667, 0.429], ["N", 0.3333, 0.1667, 0.429], ["N", 0.5, 0.5, 0.429], ["N", 0.6667, 0.8333, 0.429], ["N", 0.5, 0.0, 0.429], ["N", 0.6667, 0.3333, 0.429], ["N", 0.8333, 0.6667, 0.429], ["N", 0.8333, 0.1667, 0.429], ["Ga", 0.0, 0.5, 0.3862], ["Ga", 0.1667, 0.8333, 0.3862], ["Ga", 0.0, 0.0, 0.3862], ["Ga", 0.1667, 0.3333, 0.3862], ["Ga", 0.3333, 0.6667, 0.3862], ["Ga", 0.3333, 0.1667, 0.3862], ["Ga", 0.5, 0.5, 0.3862], ["Ga", 0.6667, 0.8333, 0.3862], ["Ga", 0.5, 0.0, 0.3862], ["Ga", 0.6667, 0.3333, 0.3862], ["Ga", 0.8333, 0.6667, 0.3862], ["Ga", 0.8333, 0.1667, 0.3862], ["N", 0.1667, 0.6667, 0.3723], ["N", 0.3333, 1.0, 0.3723], ["N", 0.1667, 0.1667, 0.3723], ["N", 0.3333, 0.5, 0.3723], ["N", 0.5, 0.8333, 0.3723], ["N", 0.5, 0.3333, 0.3723], ["N", 0.6667, 0.6667, 0.3723], ["N", 0.8333, 1.0, 0.3723], ["N", 0.6667, 0.1667, 0.3723], ["N", 0.8333, 0.5, 0.3723], ["N", 0.0, 0.8333, 0.3723], ["N", 1.0, 0.3333, 0.3723], ["H", 0.3333, 1.0, 0.35], ["H", 0.1667, 0.1667, 0.35], ["H", 0.3333, 0.5, 0.35], ["H", 0.5, 0.8333, 0.35], ["H", 0.6667, 0.6667, 0.35], ["H", 0.6667, 0.1667, 0.35], ["H", 0.8333, 0.5, 0.35], ["H", 0.0, 0.8333, 0.35], ["H", 1.0, 0.3333, 0.35], ["Ga", 0.9965, 0.4991, 0.9979], ["Ga", 0.1645, 0.8288, 0.0015], ["Ga", 0.9967, 0.9959, 0.9986], ["Ga", 0.1643, 0.3341, 0.9984], ["Ga", 0.3317, 0.6645, 0.0014], ["Ga", 0.3309, 0.1639, 0.9999], ["Ga", 0.4936, 0.4941, 0.9997], ["Ga", 0.6651, 0.831, 0.0018], ["Ga", 0.5001, 0.9992, 0.9999], ["Ga", 0.6697, 0.3362, 0.9982], ["Ga", 0.827, 0.6637, 0.0016], ["Ga", 0.8364, 0.1664, 0.0025], ["N", 0.163, 0.6624, 0.0137], ["N", 0.3333, 0.9982, 0.0138], ["N", 0.1637, 0.1655, 0.0125], ["N", 0.33, 0.4967, 0.0147], ["N", 0.4981, 0.8328, 0.0144], ["N", 0.4986, 0.3291, 0.0132], ["N", 0.6585, 0.6616, 0.0146], ["N", 0.8346, 0.9975, 0.0149], ["N", 0.667, 0.1677, 0.0134], ["N", 0.8333, 0.4995, 0.0144], ["N", 0.9976, 0.8313, 0.0141], ["N", 0.0, 0.336, 0.0138], ["Ga", 0.1656, 0.6653, 0.0566], ["Ga", 0.3339, 0.0002, 0.0567], ["Ga", 0.1661, 0.1668, 0.0559], ["Ga", 0.333, 0.4991, 0.0568], ["Ga", 0.4997, 0.8334, 0.057], ["Ga", 0.5003, 0.3329, 0.0562], ["Ga", 0.6651, 0.6655, 0.0571], ["Ga", 0.8343, 0.9996, 0.0572], ["Ga", 0.6666, 0.1674, 0.0564], ["Ga", 0.8336, 0.4994, 0.0566], ["Ga", 0.9996, 0.8335, 0.0567], ["Ga", 0.001, 0.3348, 0.0565], ["N", 0.0, 0.5, 0.0708], ["N", 0.1667, 0.8333, 0.0708], ["N", 0.0, 0.0, 0.0708], ["N", 0.1667, 0.3333, 0.0708], ["N", 0.3333, 0.6667, 0.0708], ["N", 0.3333, 0.1667, 0.0708], ["N", 0.5, 0.5, 0.0708], ["N", 0.6667, 0.8333, 0.0708], ["N", 0.5, 0.0, 0.0708], ["N", 0.6667, 0.3333, 0.0708], ["N", 0.8333, 0.6667, 0.0708], ["N", 0.8333, 0.1667, 0.0708], ["Ga", 0.0, 0.5, 0.1135], ["Ga", 0.1667, 0.8333, 0.1135], ["Ga", 0.0, 0.0, 0.1135], ["Ga", 0.1667, 0.3333, 0.1135], ["Ga", 0.3333, 0.6667, 0.1135], ["Ga", 0.3333, 0.1667, 0.1135], ["Ga", 0.5, 0.5, 0.1135], ["Ga", 0.6667, 0.8333, 0.1135], ["Ga", 0.5, 0.0, 0.1135], ["Ga", 0.6667, 0.3333, 0.1135], ["Ga", 0.8333, 0.6667, 0.1135], ["Ga", 0.8333, 0.1667, 0.1135], ["N", 0.1667, 0.6667, 0.1275], ["N", 0.3333, 1.0, 0.1275], ["N", 0.1667, 0.1667, 0.1275], ["N", 0.3333, 0.5, 0.1275], ["N", 0.5, 0.8333, 0.1275], ["N", 0.5, 0.3333, 0.1275], ["N", 0.6667, 0.6667, 0.1275], ["N", 0.8333, 1.0, 0.1275], ["N", 0.6667, 0.1667, 0.1275], ["N", 0.8333, 0.5, 0.1275], ["N", 0.0, 0.8333, 0.1275], ["N", 1.0, 0.3333, 0.1275], ["Ga", 0.1667, 0.6667, 0.1703], ["Ga", 0.3333, 1.0, 0.1703], ["Ga", 0.1667, 0.1667, 0.1703], ["Ga", 0.3333, 0.5, 0.1703], ["Ga", 0.5, 0.8333, 0.1703], ["Ga", 0.5, 0.3333, 0.1703], ["Ga", 0.6667, 0.6667, 0.1703], ["Ga", 0.8333, 1.0, 0.1703], ["Ga", 0.6667, 0.1667, 0.1703], ["Ga", 0.8333, 0.5, 0.1703], ["Ga", 0.0, 0.8333, 0.1703], ["Ga", 1.0, 0.3333, 0.1703], ["N", 0.0, 0.5, 0.1843], ["N", 0.1667, 0.8333, 0.1843], ["N", 0.0, 0.0, 0.1843], ["N", 0.1667, 0.3333, 0.1843], ["N", 0.3333, 0.6667, 0.1843], ["N", 0.3333, 0.1667, 0.1843], ["N", 0.5, 0.5, 0.1843], ["N", 0.6667, 0.8333, 0.1843], ["N", 0.5, 0.0, 0.1843], ["N", 0.6667, 0.3333, 0.1843], ["N", 0.8333, 0.6667, 0.1843], ["N", 0.8333, 0.1667, 0.1843], ["Ga", 0.0, 0.5, 0.2271], ["Ga", 0.1667, 0.8333, 0.2271], ["Ga", 0.0, 0.0, 0.2271], ["Ga", 0.1667, 0.3333, 0.2271], ["Ga", 0.3333, 0.6667, 0.2271], ["Ga", 0.3333, 0.1667, 0.2271], ["Ga", 0.5, 0.5, 0.2271], ["Ga", 0.6667, 0.8333, 0.2271], ["Ga", 0.5, 0.0, 0.2271], ["Ga", 0.6667, 0.3333, 0.2271], ["Ga", 0.8333, 0.6667, 0.2271], ["Ga", 0.8333, 0.1667, 0.2271], ["N", 0.1667, 0.6667, 0.2411], ["N", 0.3333, 1.0, 0.2411], ["N", 0.1667, 0.1667, 0.2411], ["N", 0.3333, 0.5, 0.2411], ["N", 0.5, 0.8333, 0.2411], ["N", 0.5, 0.3333, 0.2411], ["N", 0.6667, 0.6667, 0.2411], ["N", 0.8333, 1.0, 0.2411], ["N", 0.6667, 0.1667, 0.2411], ["N", 0.8333, 0.5, 0.2411], ["N", 0.0, 0.8333, 0.2411], ["N", 1.0, 0.3333, 0.2411], ["H", 0.3333, 1.0, 0.2634], ["H", 0.1667, 0.1667, 0.2634], ["H", 0.3333, 0.5, 0.2634], ["H", 0.5, 0.8333, 0.2634], ["H", 0.6667, 0.6667, 0.2634], ["H", 0.6667, 0.1667, 0.2634], ["H", 0.8333, 0.5, 0.2634], ["H", 0.0, 0.8333, 0.2634], ["H", 1.0, 0.3333, 0.2634], ["O", 0.4922, 0.6441, 0.9155], ["O", 0.2532, 0.8744, 0.8304], ["O", 0.8265, 0.1695, 0.6503], ["Nb", 0.8488, 0.5466, 0.934], ["O", 0.1797, 0.8226, 0.7679], ["O", 0.4558, 0.2453, 0.7133], ["O", 0.6296, 0.0819, 0.8518], ["Er", 0.2443, 0.3732, 0.7519], ["O", 0.9692, 0.616, 0.8419], ["O", 0.223, 0.9963, 0.9024], ["O", 0.3969, 0.531, 0.7882], ["O", 0.0249, 0.67, 0.7178], ["Nb", 0.9913, 0.063, 0.7292], ["O", 0.5288, 0.0011, 0.9593], ["O", 0.3167, 0.1364, 0.9583], ["O", 0.9853, 0.0202, 0.6532], ["O", 0.8405, 0.2425, 0.8032], ["O", 0.5005, 0.5052, 0.6583], ["O", 0.8395, 0.6815, 0.6571], ["Nb", 0.8199, 0.0232, 0.7842], ["O", 0.6847, 0.8567, 0.9618], ["Er", 0.7074, 0.9204, 0.8594], ["Er", 0.7612, 0.5621, 0.8647], ["O", 0.1619, 0.8328, 0.6534], ["O", 0.4644, 0.4961, 0.7333], ["Nb", 0.1973, 0.2784, 0.8797], ["Er", 0.3386, 0.3136, 0.6828], ["O", 0.7488, 0.3583, 0.8426], ["O", 0.1883, 0.1849, 0.7226], ["Er", 0.3827, 0.3356, 0.818], ["Er", 0.3338, 0.8438, 0.6769], ["O", 0.2289, 0.6523, 0.7044], ["Nb", 0.5452, 0.6517, 0.7621], ["O", 0.0705, 0.9325, 0.7252], ["Er", 0.7257, 0.7432, 0.9239], ["O", 0.9434, 0.1678, 0.7045], ["Nb", 0.8002, 0.0315, 0.6763], ["O", 0.6562, 0.0257, 0.6983], ["Er", 0.0145, 0.8711, 0.6773], ["O", 0.5814, 0.7615, 0.7261], ["O", 0.9182, 0.286, 0.8709], ["O", 0.6217, 0.8405, 0.7833], ["Er", 0.5421, 0.9277, 0.7414], ["O", 0.5404, 0.2152, 0.8901], ["Nb", 0.154, 0.6553, 0.7458], ["O", 0.3323, 0.6505, 0.9614], ["Er", 0.4654, 0.588, 0.8691], ["O", 0.8522, 0.1526, 0.962], ["O", 0.1746, 0.8369, 0.9608], ["Nb", 0.1906, 0.5066, 0.6743], ["O", 0.159, 0.358, 0.9586], ["O", 0.0105, 0.9801, 0.9575], ["O", 0.0102, 0.1754, 0.7649], ["Er", 0.3888, 0.7803, 0.8075], ["O", 0.3338, 0.6614, 0.6527], ["O", 0.8417, 0.4379, 0.9001], ["O", 0.0219, 0.4936, 0.6571], ["Nb", 0.7237, 0.2424, 0.8772], ["Er", 0.914, 0.734, 0.753], ["Er", 0.2905, 0.0674, 0.7433], ["O", 0.3407, 0.2477, 0.7734], ["O", 0.7497, 0.5957, 0.7141], ["Er", 0.5037, 0.3154, 0.9298], ["O", 0.8711, 0.9178, 0.7597], ["O", 0.7515, 0.3409, 0.717], ["O", 0.681, 0.8538, 0.6544], ["O", 0.2455, 0.1726, 0.8539], ["Er", 0.3544, 0.0558, 0.862], ["O", 0.3571, 0.3597, 0.9031], ["Nb", 0.331, 0.5163, 0.9375], ["O", 0.3529, 0.7265, 0.7582], ["Er", 0.854, 0.5122, 0.6846], ["O", 0.0441, 0.1735, 0.9023], ["O", 0.8494, 0.0107, 0.8229], ["O", 0.1986, 0.4668, 0.9057], ["O", 0.1931, 0.3602, 0.6512], ["Nb", 0.6881, 0.0168, 0.9418], ["Er", 0.6071, 0.4088, 0.7415], ["O", 0.4765, 0.1977, 0.8252], ["O", 0.7033, 0.9287, 0.9077], ["O", 0.24, 0.4096, 0.848], ["Er", 0.8704, 0.3295, 0.7556], ["O", 0.9351, 0.718, 0.9149], ["Er", 0.9872, 0.4228, 0.8327], ["O", 0.1002, 0.4627, 0.7507], ["O", 0.968, 0.8029, 0.8006], ["O", 0.7984, 0.6518, 0.9624], ["O", 0.5194, 0.0131, 0.7921], ["O", 0.4953, 0.7706, 0.8463], ["Nb", 0.0826, 0.7378, 0.8115], ["O", 0.8491, 0.9061, 0.7014], ["O", 0.4964, 0.0048, 0.6517], ["O", 0.3479, 0.1629, 0.6554], ["Nb", 0.629, 0.1904, 0.8089], ["O", 0.663, 0.3062, 0.7768], ["O", 0.6899, 0.3528, 0.6553], ["Nb", 0.163, 0.9736, 0.9405], ["O", 0.7445, 0.0956, 0.7556], ["O", 0.6797, 0.3624, 0.9584], ["Er", 0.5724, 0.1756, 0.6845], ["O", 0.9717, 0.4969, 0.9567], ["O", 0.4492, 0.4573, 0.96], ["Er", 0.9835, 0.3223, 0.9247], ["O", 0.963, 0.5733, 0.7719], ["O", 0.7441, 0.1769, 0.9157], ["O", 0.1672, 0.6107, 0.8094], ["O", 0.682, 0.6096, 0.7711], ["O", 0.2316, 0.423, 0.7044], ["O", 0.6695, 0.5193, 0.9125], ["Er", 0.6449, 0.6805, 0.6873], ["O", 0.7149, 0.7338, 0.8735], ["O", 0.5516, 0.4813, 0.8452], ["O", 0.396, 0.9752, 0.7166]]}, "structure_after_r2scan": {"lattice_angstrom": [[9.567, 5.524, 0.0], [-9.567, 5.524, 0.0], [0.0, 0.0, 45.745]], "sites_fractional": [["Ga", 0.0029, 0.4994, 0.6149], ["Ga", 0.1692, 0.8352, 0.6133], ["Ga", 0.9996, 0.0075, 0.6125], ["Ga", 0.171, 0.3354, 0.6117], ["Ga", 0.3368, 0.6664, 0.6122], ["Ga", 0.3337, 0.1653, 0.6153], ["Ga", 0.501, 0.4994, 0.6174], ["Ga", 0.6684, 0.8354, 0.6137], ["Ga", 0.5008, 0.0033, 0.6131], ["Ga", 0.6681, 0.3351, 0.616], ["Ga", 0.8342, 0.6681, 0.6158], ["Ga", 0.8327, 0.1689, 0.6106], ["N", 0.1675, 0.6658, 0.6001], ["N", 0.3328, 0.0004, 0.599], ["N", 0.1694, 0.1689, 0.599], ["N", 0.34, 0.5028, 0.5992], ["N", 0.5016, 0.8349, 0.5997], ["N", 0.5021, 0.3354, 0.6011], ["N", 0.6673, 0.6662, 0.6013], ["N", 0.831, 0.0007, 0.5981], ["N", 0.6661, 0.1707, 0.599], ["N", 0.8375, 0.5025, 0.6014], ["N", 0.0003, 0.8356, 0.6007], ["N", 0.0028, 0.3361, 0.5993], ["Ga", 0.1664, 0.6665, 0.5569], ["Ga", 0.3332, 0.0007, 0.5568], ["Ga", 0.1677, 0.1668, 0.5566], ["Ga", 0.3355, 0.5006, 0.5567], ["Ga", 0.5006, 0.834, 0.5568], ["Ga", 0.5003, 0.334, 0.5581], ["Ga", 0.6662, 0.6658, 0.5578], ["Ga", 0.8328, 0.9995, 0.556], ["Ga", 0.6658, 0.1676, 0.5566], ["Ga", 0.8336, 0.5002, 0.5577], ["Ga", 0.9996, 0.8332, 0.5574], ["Ga", 0.0008, 0.3343, 0.5564], ["N", 0.0, 0.5, 0.5426], ["N", 0.1667, 0.8333, 0.5426], ["N", 0.0, 0.0, 0.5426], ["N", 0.1667, 0.3333, 0.5426], ["N", 0.3333, 0.6667, 0.5426], ["N", 0.3333, 0.1667, 0.5426], ["N", 0.5, 0.5, 0.5426], ["N", 0.6667, 0.8333, 0.5426], ["N", 0.5, 0.0, 0.5426], ["N", 0.6667, 0.3333, 0.5426], ["N", 0.8333, 0.6667, 0.5426], ["N", 0.8333, 0.1667, 0.5426], ["Ga", 0.0, 0.5, 0.4998], ["Ga", 0.1667, 0.8333, 0.4998], ["Ga", 0.0, 0.0, 0.4998], ["Ga", 0.1667, 0.3333, 0.4998], ["Ga", 0.3333, 0.6667, 0.4998], ["Ga", 0.3333, 0.1667, 0.4998], ["Ga", 0.5, 0.5, 0.4998], ["Ga", 0.6667, 0.8333, 0.4998], ["Ga", 0.5, 0.0, 0.4998], ["Ga", 0.6667, 0.3333, 0.4998], ["Ga", 0.8333, 0.6667, 0.4998], ["Ga", 0.8333, 0.1667, 0.4998], ["N", 0.1667, 0.6667, 0.4858], ["N", 0.3333, 1.0, 0.4858], ["N", 0.1667, 0.1667, 0.4858], ["N", 0.3333, 0.5, 0.4858], ["N", 0.5, 0.8333, 0.4858], ["N", 0.5, 0.3333, 0.4858], ["N", 0.6667, 0.6667, 0.4858], ["N", 0.8333, 1.0, 0.4858], ["N", 0.6667, 0.1667, 0.4858], ["N", 0.8333, 0.5, 0.4858], ["N", 0.0, 0.8333, 0.4858], ["N", 1.0, 0.3333, 0.4858], ["Ga", 0.1667, 0.6667, 0.443], ["Ga", 0.3333, 1.0, 0.443], ["Ga", 0.1667, 0.1667, 0.443], ["Ga", 0.3333, 0.5, 0.443], ["Ga", 0.5, 0.8333, 0.443], ["Ga", 0.5, 0.3333, 0.443], ["Ga", 0.6667, 0.6667, 0.443], ["Ga", 0.8333, 1.0, 0.443], ["Ga", 0.6667, 0.1667, 0.443], ["Ga", 0.8333, 0.5, 0.443], ["Ga", 0.0, 0.8333, 0.443], ["Ga", 1.0, 0.3333, 0.443], ["N", 0.0, 0.5, 0.429], ["N", 0.1667, 0.8333, 0.429], ["N", 0.0, 0.0, 0.429], ["N", 0.1667, 0.3333, 0.429], ["N", 0.3333, 0.6667, 0.429], ["N", 0.3333, 0.1667, 0.429], ["N", 0.5, 0.5, 0.429], ["N", 0.6667, 0.8333, 0.429], ["N", 0.5, 0.0, 0.429], ["N", 0.6667, 0.3333, 0.429], ["N", 0.8333, 0.6667, 0.429], ["N", 0.8333, 0.1667, 0.429], ["Ga", 0.0, 0.5, 0.3862], ["Ga", 0.1667, 0.8333, 0.3862], ["Ga", 0.0, 0.0, 0.3862], ["Ga", 0.1667, 0.3333, 0.3862], ["Ga", 0.3333, 0.6667, 0.3862], ["Ga", 0.3333, 0.1667, 0.3862], ["Ga", 0.5, 0.5, 0.3862], ["Ga", 0.6667, 0.8333, 0.3862], ["Ga", 0.5, 0.0, 0.3862], ["Ga", 0.6667, 0.3333, 0.3862], ["Ga", 0.8333, 0.6667, 0.3862], ["Ga", 0.8333, 0.1667, 0.3862], ["N", 0.1667, 0.6667, 0.3723], ["N", 0.3333, 1.0, 0.3723], ["N", 0.1667, 0.1667, 0.3723], ["N", 0.3333, 0.5, 0.3723], ["N", 0.5, 0.8333, 0.3723], ["N", 0.5, 0.3333, 0.3723], ["N", 0.6667, 0.6667, 0.3723], ["N", 0.8333, 1.0, 0.3723], ["N", 0.6667, 0.1667, 0.3723], ["N", 0.8333, 0.5, 0.3723], ["N", 0.0, 0.8333, 0.3723], ["N", 1.0, 0.3333, 0.3723], ["H", 0.3333, 1.0, 0.35], ["H", 0.1667, 0.1667, 0.35], ["H", 0.3333, 0.5, 0.35], ["H", 0.5, 0.8333, 0.35], ["H", 0.6667, 0.6667, 0.35], ["H", 0.6667, 0.1667, 0.35], ["H", 0.8333, 0.5, 0.35], ["H", 0.0, 0.8333, 0.35], ["H", 1.0, 0.3333, 0.35], ["Ga", 0.9967, 0.4995, 0.9973], ["Ga", 0.1654, 0.8296, 0.0009], ["Ga", 0.999, 0.9975, 0.9985], ["Ga", 0.1644, 0.3341, 0.998], ["Ga", 0.3328, 0.6643, 0.0005], ["Ga", 0.3335, 0.1656, 0.0002], ["Ga", 0.4938, 0.4939, 0.9991], ["Ga", 0.6668, 0.832, 0.0009], ["Ga", 0.5018, 0.9997, 0.9991], ["Ga", 0.6702, 0.3368, 0.9978], ["Ga", 0.8275, 0.6644, 0.0006], ["Ga", 0.8368, 0.1666, 0.0014], ["N", 0.1642, 0.6629, 0.0131], ["N", 0.3347, 0.9985, 0.0135], ["N", 0.1657, 0.1667, 0.0126], ["N", 0.3304, 0.4968, 0.0143], ["N", 0.4993, 0.833, 0.0138], ["N", 0.5006, 0.3308, 0.0133], ["N", 0.6594, 0.6623, 0.014], ["N", 0.8358, 0.9986, 0.0144], ["N", 0.668, 0.1681, 0.013], ["N", 0.8341, 0.5006, 0.0138], ["N", 0.9982, 0.8315, 0.0137], ["N", 0.0001, 0.3362, 0.0133], ["Ga", 0.1657, 0.6653, 0.0563], ["Ga", 0.3341, 0.0, 0.0565], ["Ga", 0.1663, 0.1671, 0.0559], ["Ga", 0.3329, 0.4991, 0.0565], ["Ga", 0.4998, 0.8334, 0.0566], ["Ga", 0.5007, 0.3334, 0.0562], ["Ga", 0.6652, 0.6656, 0.0567], ["Ga", 0.8343, 0.9999, 0.0569], ["Ga", 0.6667, 0.1675, 0.0561], ["Ga", 0.8337, 0.4997, 0.0563], ["Ga", 0.9995, 0.8333, 0.0565], ["Ga", 0.0008, 0.3348, 0.0562], ["N", 0.0, 0.5, 0.0708], ["N", 0.1667, 0.8333, 0.0708], ["N", 0.0, 0.0, 0.0708], ["N", 0.1667, 0.3333, 0.0708], ["N", 0.3333, 0.6667, 0.0708], ["N", 0.3333, 0.1667, 0.0708], ["N", 0.5, 0.5, 0.0708], ["N", 0.6667, 0.8333, 0.0708], ["N", 0.5, 0.0, 0.0708], ["N", 0.6667, 0.3333, 0.0708], ["N", 0.8333, 0.6667, 0.0708], ["N", 0.8333, 0.1667, 0.0708], ["Ga", 0.0, 0.5, 0.1135], ["Ga", 0.1667, 0.8333, 0.1135], ["Ga", 0.0, 0.0, 0.1135], ["Ga", 0.1667, 0.3333, 0.1135], ["Ga", 0.3333, 0.6667, 0.1135], ["Ga", 0.3333, 0.1667, 0.1135], ["Ga", 0.5, 0.5, 0.1135], ["Ga", 0.6667, 0.8333, 0.1135], ["Ga", 0.5, 0.0, 0.1135], ["Ga", 0.6667, 0.3333, 0.1135], ["Ga", 0.8333, 0.6667, 0.1135], ["Ga", 0.8333, 0.1667, 0.1135], ["N", 0.1667, 0.6667, 0.1275], ["N", 0.3333, 1.0, 0.1275], ["N", 0.1667, 0.1667, 0.1275], ["N", 0.3333, 0.5, 0.1275], ["N", 0.5, 0.8333, 0.1275], ["N", 0.5, 0.3333, 0.1275], ["N", 0.6667, 0.6667, 0.1275], ["N", 0.8333, 1.0, 0.1275], ["N", 0.6667, 0.1667, 0.1275], ["N", 0.8333, 0.5, 0.1275], ["N", 0.0, 0.8333, 0.1275], ["N", 1.0, 0.3333, 0.1275], ["Ga", 0.1667, 0.6667, 0.1703], ["Ga", 0.3333, 1.0, 0.1703], ["Ga", 0.1667, 0.1667, 0.1703], ["Ga", 0.3333, 0.5, 0.1703], ["Ga", 0.5, 0.8333, 0.1703], ["Ga", 0.5, 0.3333, 0.1703], ["Ga", 0.6667, 0.6667, 0.1703], ["Ga", 0.8333, 1.0, 0.1703], ["Ga", 0.6667, 0.1667, 0.1703], ["Ga", 0.8333, 0.5, 0.1703], ["Ga", 0.0, 0.8333, 0.1703], ["Ga", 1.0, 0.3333, 0.1703], ["N", 0.0, 0.5, 0.1843], ["N", 0.1667, 0.8333, 0.1843], ["N", 0.0, 0.0, 0.1843], ["N", 0.1667, 0.3333, 0.1843], ["N", 0.3333, 0.6667, 0.1843], ["N", 0.3333, 0.1667, 0.1843], ["N", 0.5, 0.5, 0.1843], ["N", 0.6667, 0.8333, 0.1843], ["N", 0.5, 0.0, 0.1843], ["N", 0.6667, 0.3333, 0.1843], ["N", 0.8333, 0.6667, 0.1843], ["N", 0.8333, 0.1667, 0.1843], ["Ga", 0.0, 0.5, 0.2271], ["Ga", 0.1667, 0.8333, 0.2271], ["Ga", 0.0, 0.0, 0.2271], ["Ga", 0.1667, 0.3333, 0.2271], ["Ga", 0.3333, 0.6667, 0.2271], ["Ga", 0.3333, 0.1667, 0.2271], ["Ga", 0.5, 0.5, 0.2271], ["Ga", 0.6667, 0.8333, 0.2271], ["Ga", 0.5, 0.0, 0.2271], ["Ga", 0.6667, 0.3333, 0.2271], ["Ga", 0.8333, 0.6667, 0.2271], ["Ga", 0.8333, 0.1667, 0.2271], ["N", 0.1667, 0.6667, 0.2411], ["N", 0.3333, 1.0, 0.2411], ["N", 0.1667, 0.1667, 0.2411], ["N", 0.3333, 0.5, 0.2411], ["N", 0.5, 0.8333, 0.2411], ["N", 0.5, 0.3333, 0.2411], ["N", 0.6667, 0.6667, 0.2411], ["N", 0.8333, 1.0, 0.2411], ["N", 0.6667, 0.1667, 0.2411], ["N", 0.8333, 0.5, 0.2411], ["N", 0.0, 0.8333, 0.2411], ["N", 1.0, 0.3333, 0.2411], ["H", 0.3333, 1.0, 0.2634], ["H", 0.1667, 0.1667, 0.2634], ["H", 0.3333, 0.5, 0.2634], ["H", 0.5, 0.8333, 0.2634], ["H", 0.6667, 0.6667, 0.2634], ["H", 0.6667, 0.1667, 0.2634], ["H", 0.8333, 0.5, 0.2634], ["H", 0.0, 0.8333, 0.2634], ["H", 1.0, 0.3333, 0.2634], ["O", 0.487, 0.6331, 0.9135], ["O", 0.2588, 0.8826, 0.8304], ["O", 0.8205, 0.159, 0.6506], ["Nb", 0.8453, 0.5434, 0.9335], ["O", 0.172, 0.8039, 0.7675], ["O", 0.451, 0.2357, 0.7115], ["O", 0.6366, 0.0842, 0.8497], ["Er", 0.2358, 0.3488, 0.7515], ["O", 0.9658, 0.6272, 0.8419], ["O", 0.2241, 0.0042, 0.9025], ["O", 0.3845, 0.5049, 0.7856], ["O", 0.0038, 0.6146, 0.7227], ["Nb", 0.9893, 0.0376, 0.7281], ["O", 0.5324, 0.0022, 0.9584], ["O", 0.3276, 0.1428, 0.9587], ["O", 0.9808, 0.0142, 0.6522], ["O", 0.8332, 0.2532, 0.8026], ["O", 0.4997, 0.5019, 0.6586], ["O", 0.8403, 0.6734, 0.6573], ["Nb", 0.818, 0.9978, 0.7822], ["O", 0.6878, 0.8559, 0.9608], ["Er", 0.7046, 0.9167, 0.8587], ["Er", 0.7592, 0.5617, 0.8656], ["O", 0.1654, 0.8279, 0.6542], ["O", 0.452, 0.4819, 0.7303], ["Nb", 0.1991, 0.2807, 0.8789], ["Er", 0.3363, 0.3134, 0.6831], ["O", 0.7437, 0.3641, 0.8423], ["O", 0.1871, 0.1683, 0.7209], ["Er", 0.3867, 0.3343, 0.8173], ["Er", 0.3338, 0.8383, 0.6783], ["O", 0.2315, 0.6495, 0.7069], ["Nb", 0.5295, 0.6369, 0.7604], ["O", 0.0695, 0.9092, 0.7227], ["Er", 0.7151, 0.733, 0.9226], ["O", 0.9408, 0.1477, 0.7051], ["Nb", 0.7981, 0.0221, 0.6765], ["O", 0.6561, 0.018, 0.699], ["Er", 0.0126, 0.8671, 0.6745], ["O", 0.5712, 0.7505, 0.7245], ["O", 0.9235, 0.3031, 0.8671], ["O", 0.6186, 0.8289, 0.7816], ["Er", 0.5465, 0.9225, 0.7418], ["O", 0.5411, 0.21, 0.8899], ["Nb", 0.1528, 0.6346, 0.7496], ["O", 0.3332, 0.6453, 0.9606], ["Er", 0.4689, 0.5888, 0.8669], ["O", 0.8509, 0.154, 0.9608], ["O", 0.1745, 0.8395, 0.9601], ["Nb", 0.1838, 0.5028, 0.6761], ["O", 0.1563, 0.353, 0.958], ["O", 0.0199, 0.9898, 0.9576], ["O", 0.016, 0.141, 0.7651], ["Er", 0.3897, 0.7895, 0.8077], ["O", 0.3279, 0.6589, 0.6539], ["O", 0.8357, 0.4304, 0.9006], ["O", 0.0171, 0.4899, 0.6582], ["Nb", 0.7302, 0.2457, 0.8755], ["Er", 0.9068, 0.7089, 0.7532], ["Er", 0.2938, 0.0637, 0.7411], ["O", 0.3508, 0.2423, 0.771], ["O", 0.7441, 0.5834, 0.7142], ["Er", 0.5053, 0.312, 0.9285], ["O", 0.8573, 0.8873, 0.756], ["O", 0.7399, 0.3277, 0.7174], ["O", 0.6781, 0.8444, 0.6546], ["O", 0.2468, 0.174, 0.8528], ["Er", 0.3554, 0.0629, 0.8625], ["O", 0.3489, 0.345, 0.9047], ["Nb", 0.3299, 0.5094, 0.9367], ["O", 0.359, 0.7182, 0.76], ["Er", 0.8452, 0.4999, 0.6858], ["O", 0.0371, 0.1772, 0.8994], ["O", 0.8413, 0.0001, 0.8215], ["O", 0.1962, 0.4592, 0.905], ["O", 0.1942, 0.3652, 0.6515], ["Nb", 0.6888, 0.0136, 0.9404], ["Er", 0.5923, 0.3957, 0.741], ["O", 0.4749, 0.1946, 0.8252], ["O", 0.691, 0.9159, 0.9066], ["O", 0.263, 0.4173, 0.8478], ["Er", 0.8597, 0.331, 0.7567], ["O", 0.9173, 0.7043, 0.9112], ["Er", 0.9716, 0.435, 0.8287], ["O", 0.0946, 0.4421, 0.756], ["O", 0.9744, 0.8105, 0.7977], ["O", 0.7996, 0.6546, 0.9612], ["O", 0.5163, 0.0091, 0.7901], ["O", 0.4982, 0.7705, 0.8445], ["Nb", 0.0852, 0.7476, 0.8122], ["O", 0.8464, 0.8886, 0.6995], ["O", 0.4899, 0.0013, 0.6527], ["O", 0.328, 0.1617, 0.6548], ["Nb", 0.6256, 0.1856, 0.8082], ["O", 0.6523, 0.2988, 0.7756], ["O", 0.6848, 0.3429, 0.6562], ["Nb", 0.1721, 0.9841, 0.941], ["O", 0.7529, 0.0891, 0.7569], ["O", 0.678, 0.3614, 0.9579], ["Er", 0.5747, 0.1679, 0.686], ["O", 0.9714, 0.4963, 0.9561], ["O", 0.4511, 0.4557, 0.9595], ["Er", 0.9848, 0.3205, 0.9243], ["O", 0.9481, 0.5542, 0.7775], ["O", 0.7544, 0.1683, 0.9122], ["O", 0.1695, 0.6217, 0.8086], ["O", 0.6694, 0.5977, 0.7691], ["O", 0.2101, 0.4049, 0.7054], ["O", 0.6611, 0.5124, 0.9117], ["Er", 0.6458, 0.6734, 0.6877], ["O", 0.7105, 0.7306, 0.8727], ["O", 0.5537, 0.4799, 0.8443], ["O", 0.4032, 0.9722, 0.7172]]}, "definitions": "The barrier for holes is the channel's valence edge less the insulator's, and that for electrons is the insulator's conduction edge less the channel's. By our own rule, the glass's valence edge passes over one filled level for every 20 anions, which in oxides usually puts it 0.2 to 0.7 eV under the highest, and with nitrogen can put it further. Its conduction edge passes over up to as many empty levels that are spread over fewer than ten atoms.", "run_times": ["r²SCAN and HSE06 on the channel's crystal in our DFT code (4 atoms): 11 s on 16 vCPUs (Intel Xeon).", "melt, quench and vibrations of the glass with PET-MAD, 6 runs (99 atoms): 992 to 2,217 s each on 4 vCPUs (AMD EPYC, Intel Xeon).", "r²SCAN relaxation of the glass in our DFT code, 6 runs (99 atoms): 224 to 645 s each on 16 vCPUs (AMD EPYC, Intel Xeon).", "levels of the glass in our DFT code, once with HSE06 and twice with dielectric-dependent PBE0, 6 runs (99 atoms): 274 to 378 s each on 16 vCPUs (AMD EPYC).", "melt and quench of the insulator on the channel with PET-MAD, 10 runs (281 atoms): 888 to 5,914 s each on 16 vCPUs (AMD EPYC, Intel Xeon).", "r²SCAN relaxation of the stack in our DFT code, 10 runs (371 atoms): 535 to 1,474 s each on 16 vCPUs (AMD EPYC, Intel Xeon)."]}